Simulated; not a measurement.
{"formula": "K2CdCl3F", "space_group": "Immm", "property": "orbital make-up of the electronic states", "method": {"name": "r²SCAN+rVV10, with Löwdin's projections of the states", "program": "our DFT code", "known_error": "In our tests on 61 crystals, our DFT code and VASP agreed within 0.05 eV on a centre and 1 point on a share nine times in ten, but another choice of orbitals often changes a share by 10 to 60% of itself, and typically moves a centre by 0.1 eV, or by 0.3 for an early metal's d and 0.7 for a metal's p."}, "notes": ["Our DFT code projects the states on free atoms' orbitals, made orthogonal by Löwdin's method, and our own script averages over energy, so counts and shares are approximate.", "A shell's centre is the mean energy of the middle 80% of its filled states, over all its element's atoms, and its marks are the means around their 10% and 90% points. Its count includes its share of the bonds, so a formally empty shell has one too.", "What a shell has below the lowest energy that is counted, as in the 2s bands of N, O and F, is left out, so its count can be short.", "In our tests against measurement (in arXiv:1505.05245 and arXiv:2007.11150), r²SCAN put the d states of Zn and Cd 1.6 to 3.2 eV too high.", "Energies are from the valence-band top, and states are counted down to −12 eV, or −17 for K 3p and Cd 4d. A shell may have gaps between its marks, so its centre is a mean and needn't be a level. Weight in a distant band can pull a mark far out, and the centre too.", "The shares of the highest filled and the lowest empty state are means over any states that are degenerate with them. Those within 0.3 eV can differ, since a flatter band nearby can outweigh that state.", "The remaining notes are on the crystal's structure and ground state.", "The gap of a halide in r²SCAN+rVV10 is typically 25 to 35% too narrow, by our tests."], "caution": "Some of these results are doubtful; see the notes after them.", "structure": {"cell": {"a": 4.356, "b": 5.111, "c": 15.972}, "sites": [["K", "4i", 0, 0, 0.3569], ["Cd", "2a", 0, 0, 0], ["Cl", "2d", 0.5, 0, 0.5], ["Cl", "4i", 0, 0, 0.1647], ["F", "2b", 0, 0.5, 0.5]], "relaxed_in": "r²SCAN+rVV10", "starting_structure": "a calculated one from the Alexandria database"}, "values": {"filled_shells": {"K 3p": {"electrons_per_atom": 6.0, "centre_eV": -11.39, "lower_mark_eV": -11.5, "upper_mark_eV": -11.3}, "Cd 4d": {"electrons_per_atom": 10.0, "centre_eV": -6.07, "lower_mark_eV": -6.6, "upper_mark_eV": -4.6}, "Cl 3p": {"electrons_per_atom": 5.7, "centre_eV": -1.08, "lower_mark_eV": -2.7, "upper_mark_eV": -0.4}, "F 2p": {"electrons_per_atom": 5.8, "centre_eV": -2.09, "lower_mark_eV": -4.4, "upper_mark_eV": -0.9}}, "shares_within_0.3_eV_of_the_valence_band_top_percent": {"Cl 3p": 77, "F 2p": 11, "Cd 4d": 10, "the rest": 1}, "shares_within_0.3_eV_of_the_conduction_band_bottom_percent": {"Cl 3p": 10, "F 2p": 1, "the rest": 89}, "shares_of_the_highest_filled_state_percent": {"Cl 3p": 64, "F 2p": 19, "Cd 4d": 16, "the rest": 1}, "shares_of_the_lowest_empty_state_percent": {"Cl 3p": 9, "the rest": 91}}, "ground_state": {"method": "r²SCAN+rVV10", "program": "our DFT code", "energy_above_hull_meV_per_atom": 35, "magnetic_order": "none"}, "notes_on_the_results": {"notes": ["The highest energy at which K 3p holds most of the states is −11.26 eV, and the next band begins 4.25 eV above that.", "The rest of the states lies in shells that aren't named, such as most elements' outer s, or in no orbital, as between the atoms. At the conduction-band bottom it is so large that the named shells are a poor description. Most metals' empty p shells aren't projected on, so their neighbours' counts and shares take in part of that weight."]}, "run_times": {"this_property": ["Our DFT code, r²SCAN+rVV10 single point with density of states (7 atoms, 6×6×6 k-mesh, 13×13×13 k-mesh for the density of states): 35 s on 16 vCPUs (Intel Xeon)."]}}